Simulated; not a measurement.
{"material": "amorphous Si₂₉Ge₁₁Te₆₀", "family": "selector and phase-change alloys", "design": {"base": "Te", "second": "Ge", "second_percent": 11, "third": "Si", "third_percent": 29, "fourth": null, "fourth_percent": 0}, "nominal_atomic_percent": {"Ge": 11.0, "Si": 29.0, "Te": 60.0}, "method": "One cell of this glass, which learned potentials quenched from the melt and DFT then relaxed. One cell's values scatter about the glass's. The melts were cooled under a load, which was chosen to bring six trial glasses near their measured densities. So fast a quench leaves more disorder than a real glass has, and the composition may really crystallise or unmix. VASP then calculated the cells in r²SCAN+rVV10 at one k-point, without spin. A cell counts as relaxed if no force is over 0.15 eV/Å. A learned potential proposes how the ions follow a strain or a field, and directions in which it slides are pinned. That can leave one cell's modulus a fifth too high. The moduli are Voigt's averages, an upper bound. Neighbours are counted within 0.4 Å of the sum of their covalent radii but not across four-membered rings, and their means are over the atoms. The mean bond length averages each kind of bond's median. The formation energy is from the elements' crystals and molecules, whose runs had their own cutoff and k-meshes, with no correction. The electrons' responses are plain r²SCAN's. The spectrum is of independent electrons on a finer mesh, with the empty bands raised by HSE06's shift. Tauc's line is fitted where α is 100,000 to 400,000 per cm. The index is at 1550 nm, from that spectrum alone. The index leaves out the defects' absorption, below the Tauc gap or under 0.25 eV in r²SCAN. A nearly gapless cell's index can be a fifth from the others'.", "check_against_measurements": {"summary": "Against measurements on chalcogenide films and glasses, this method's mean error, and its root-mean-square error in a change, were: density 3% low and 4% (32 cases, and 1 with no value); Young's modulus 14% low and 20% (32 cases); index 7% high and 11% (18 cases); dielectric constant κ 4% high and 24% (8 cases, and 2 with no value); Tauc gap 22% low and 29% (27 cases). Over amorphous materials of all sorts, they were 1% high and 2% for 50 bond lengths, and 1% high and 13% for 53 coordination numbers. Between like materials the Tauc gap did no better than predicting no change. There were too few cases to judge dielectric constant κ. No formation energy or thermal conductivity was compared.", "properties": {"density": {"bar": "met", "least_change_taken_as_resolved": "10%"}, "Young's modulus": {"bar": "missed, with an error in a change of 20%, against a bar of 13% and 44% for predicting no change", "least_change_taken_as_resolved": "22%"}, "refractive index": {"bar": "missed, with an error in a change of 11%, against a bar of 3.5% and 22% for predicting no change", "least_change_taken_as_resolved": "13%"}, "mean bond length": {"bar": "missed, with an error in a change of 2.7% among films, against a bar of 2% and 22% for predicting no change", "least_change_taken_as_resolved": "4%"}, "mean coordination number": {"bar": "missed, with an error in a change of 13% (15% among films), against a bar of 10% and 69% for predicting no change", "least_change_taken_as_resolved": "17%"}}, "failed": {"Tauc gap, between like materials": "an error in a change of 29%, against a bar of 9% and 24% for predicting no change"}}, "atoms_in_the_cell": {"Ge": 11, "Si": 29, "Te": 60}, "density_g_per_cm3": 4.502, "youngs_modulus_gpa": 19.496, "mean_coordination": 2.78, "mean_bond_length_angstrom": 2.564, "formation_energy_ev_per_atom": 0.025, "bulk_modulus_gpa": 15.806, "shear_modulus_gpa": 7.531, "failures": [], "structure_from_the_learned_potential": {"cubic_cell_side_angstrom": 15.053, "positions_angstrom": {"Ge": [[7.717, 14.033, 12.682], [2.521, 4.707, 10.874], [12.984, 5.5, 1.391], [2.145, 14.01, 10.497], [12.734, 12.258, 13.609], [3.058, 11.772, 5.657], [1.25, 7.471, 0.199], [14.184, 3.006, 8.168], [2.794, 2.877, 5.815], [14.752, 12.72, 7.47], [12.547, 3.377, 4.209]], "Si": [[9.871, 3.619, 7.646], [7.488, 8.734, 13.486], [0.537, 13.868, 0.093], [3.166, 5.811, 12.933], [12.014, 1.377, 5.512], [11.233, 8.596, 3.629], [3.306, 12.369, 7.96], [14.72, 2.017, 10.399], [14.511, 4.931, 12.691], [1.341, 11.722, 14.65], [11.189, 5.346, 4.727], [9.159, 1.427, 10.382], [7.864, 13.996, 3.803], [12.318, 9.205, 8.267], [7.105, 1.201, 3.883], [4.823, 9.25, 7.302], [11.809, 7.462, 5.62], [1.152, 12.437, 3.295], [14.846, 4.128, 4.425], [4.342, 6.142, 7.388], [10.637, 9.905, 11.571], [8.264, 0.171, 7.084], [10.47, 11.464, 2.422], [10.321, 1.389, 7.161], [6.55, 3.443, 1.62], [10.078, 13.694, 3.09], [5.323, 5.633, 13.846], [4.173, 14.148, 13.964], [5.272, 6.859, 0.793]], "Te": [[5.262, 0.142, 11.981], [6.942, 10.716, 12.079], [5.362, 11.216, 8.783], [11.835, 14.006, 4.838], [6.969, 5.81, 2.314], [10.648, 6.411, 2.312], [0.802, 4.624, 6.768], [0.224, 5.904, 10.46], [1.374, 4.695, 14.426], [8.466, 3.786, 9.708], [11.382, 0.751, 9.348], [1.358, 11.433, 9.309], [12.908, 6.436, 13.963], [13.984, 7.991, 6.779], [10.353, 14.761, 0.833], [3.307, 14.817, 8.157], [7.585, 14.721, 9.449], [3.423, 11.878, 13.218], [2.449, 0.441, 0.182], [13.665, 14.685, 13.763], [14.247, 0.959, 6.562], [8.765, 2.442, 2.416], [0.588, 10.911, 5.267], [8.599, 9.724, 10.088], [4.193, 4.186, 8.969], [12.75, 10.357, 2.661], [12.555, 8.489, 10.727], [1.474, 2.688, 3.372], [6.522, 7.44, 7.515], [9.241, 1.285, 12.847], [3.135, 6.721, 1.995], [7.806, 12.948, 6.073], [2.682, 8.241, 12.993], [5.838, 3.215, 14.27], [12.668, 2.937, 1.624], [7.009, 6.594, 12.235], [4.942, 1.874, 2.803], [1.991, 2.167, 11.355], [13.083, 2.936, 12.112], [4.745, 9.984, 4.872], [11.243, 12.351, 11.477], [6.598, 1.852, 6.242], [6.507, 12.554, 2.235], [8.886, 4.84, 5.657], [8.976, 9.75, 3.485], [10.233, 12.042, 14.975], [12.163, 4.696, 7.955], [14.642, 6.421, 3.251], [14.623, 10.436, 13.404], [6.43, 14.43, 0.131], [10.162, 8.127, 7.439], [14.578, 14.578, 10.072], [12.26, 11.64, 7.769], [10.051, 8.88, 13.878], [14.363, 13.784, 2.276], [2.709, 8.005, 7.973], [2.017, 10.607, 1.75], [4.277, 5.058, 5.161], [6.099, 9.21, 0.456], [2.976, 13.903, 4.195]]}}, "structure_relaxed_by_dft": {"cubic_cell_side_angstrom": 15.065, "positions_angstrom": {"Ge": [[7.725, 13.982, 12.654], [2.524, 4.677, 10.806], [13.499, 5.649, 1.243], [2.097, 13.886, 10.589], [12.641, 12.16, 13.615], [2.984, 11.779, 5.675], [1.0, 7.4, 0.071], [14.215, 2.903, 8.188], [2.937, 2.808, 5.623], [14.757, 12.89, 7.648], [12.673, 3.399, 4.268]], "Si": [[10.015, 3.68, 7.602], [7.448, 8.726, 13.565], [0.464, 13.876, 0.044], [3.056, 5.815, 12.878], [12.084, 1.372, 5.513], [11.459, 8.585, 3.603], [3.241, 12.372, 7.988], [14.747, 1.937, 10.405], [14.344, 4.982, 12.56], [1.278, 11.722, 14.637], [11.381, 5.405, 4.679], [9.153, 1.5, 10.382], [7.878, 14.021, 3.794], [12.404, 9.325, 8.331], [7.111, 1.198, 3.859], [4.892, 9.292, 7.369], [12.187, 7.453, 5.551], [1.118, 12.558, 3.31], [14.92, 4.235, 4.625], [4.454, 6.141, 7.477], [10.615, 9.802, 11.612], [8.344, 0.245, 7.074], [10.465, 11.47, 2.436], [10.408, 1.427, 7.166], [6.432, 3.463, 1.621], [10.076, 13.729, 3.053], [5.177, 5.661, 13.881], [4.145, 14.099, 13.947], [5.071, 6.875, 0.824]], "Te": [[5.296, 0.107, 12.001], [6.846, 10.559, 11.982], [5.422, 11.37, 8.709], [11.867, 14.036, 4.77], [6.856, 5.834, 2.264], [10.991, 6.406, 2.26], [0.993, 4.385, 6.95], [0.2, 5.8, 10.313], [1.219, 4.689, 14.308], [8.586, 3.877, 9.668], [11.368, 0.731, 9.374], [1.372, 11.363, 9.4], [12.552, 6.302, 13.596], [14.171, 8.07, 6.966], [10.296, 14.721, 0.75], [3.111, 14.826, 8.196], [7.544, 14.833, 9.412], [3.388, 11.823, 13.23], [2.408, 0.402, 0.101], [13.519, 14.603, 13.756], [14.304, 0.825, 6.567], [8.68, 2.506, 2.34], [0.465, 11.058, 5.266], [8.591, 9.454, 10.134], [4.394, 4.181, 9.078], [12.793, 10.446, 2.525], [12.568, 8.457, 10.757], [1.467, 2.877, 3.312], [6.629, 7.486, 7.385], [9.152, 1.306, 12.844], [2.898, 6.841, 1.991], [7.919, 13.025, 6.087], [2.517, 8.231, 12.938], [5.547, 3.222, 14.333], [12.801, 3.002, 1.719], [7.102, 6.476, 12.472], [4.909, 1.814, 2.822], [2.013, 2.147, 11.36], [13.098, 2.842, 12.095], [4.659, 9.951, 4.928], [11.169, 12.263, 11.463], [6.651, 1.889, 6.219], [6.544, 12.545, 2.234], [9.055, 4.91, 5.597], [9.161, 9.711, 3.657], [10.103, 11.998, 14.976], [12.3, 4.749, 7.957], [14.676, 6.625, 3.883], [14.628, 10.436, 13.276], [6.4, 14.388, 0.087], [10.394, 8.133, 7.349], [14.528, 14.491, 10.189], [12.259, 11.753, 7.739], [10.021, 8.888, 13.983], [14.354, 13.912, 2.255], [2.916, 8.003, 8.304], [1.945, 10.694, 1.769], [4.142, 5.233, 5.192], [6.015, 9.207, 0.494], [2.948, 13.984, 4.282]]}}, "run_times": ["melt and quench on a learned NEP in LAMMPS, and an anneal on PET-MAD-S 1.6, 6 runs (100 atoms): 627 to 653 s each on 4 vCPUs (Intel Xeon).", "r²SCAN+rVV10 relaxation in VASP, 6 runs (100 atoms): 670 to 1,187 s each on 16 vCPUs (AMD EPYC, Intel Xeon).", "r²SCAN response to a field in VASP, 3 runs (100 atoms): 1,492 to 1,726 s each on 16 vCPUs (AMD EPYC, Intel Xeon).", "r²SCAN+rVV10 force constants in VASP, 3 runs (100 atoms): 632 to 1,217 s each on 16 vCPUs (AMD EPYC, Intel Xeon).", "r²SCAN+rVV10 elastic constants in VASP, 6 runs (100 atoms): 996 to 1,799 s each on 16 vCPUs (AMD EPYC, Intel Xeon).", "HSE06 levels in VASP, 4 runs (100 atoms): 139 to 222 s each on 16 vCPUs (AMD EPYC, Intel Xeon).", "r²SCAN optical spectrum in VASP, 4 runs (100 atoms): 601 to 748 s each on 16 vCPUs (AMD EPYC, Intel Xeon).", "r²SCAN response to a field in VASP, with no result: 171 s on 16 vCPUs (AMD EPYC)."]}